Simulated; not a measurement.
{"property": "energy of a planar fault", "host": "Hf", "host_structure": "hcp", "fault": "I2 stacking fault on (0 0 0 1)", "series": ["The I2 stacking fault on (0 0 0 1) in hcp crystals", "Planar faults in hcp Hf"], "definition": "The energy is the excess over the perfect crystal, for each unit of the fault's area.", "method": "r²SCAN, with plane waves and PAW, in a periodic cell of 10 atoms with no vacuum, and one fault in its 25 Å. The stacking defines the structure, so none was searched for. The atoms and the cell relaxed along the normal, keeping the threefold symmetry. The plane waves faded out smoothly about a cutoff of 330 eV, with Gaussian smearing of 0.2 eV, and energies are taken to zero width. It was relaxed on 19×19×3 (generalised) k-points, and its energy is on 35×35×5 (generalised). The DFT code's search for lower electronic states ran on each final structure, and included magnetic ones. PBEsol, RPBE and LDA repeated it as single points on r²SCAN's structures, at 300, 300 and 300 eV. The structures were scaled by 0.989 for PBEsol, 1.012 for RPBE and 0.977 for LDA, which brings the pure host to that functional's own volume. There is no spin–orbit coupling, and no vibration or temperature. Neighbours are listed out to 3.81 Å, or to 1.22 times the nearest one's distance if that is more.", "known_errors": "Against measured intrinsic faults in eight fcc metals, three of them from compilations, the median error was 7% (11 mJ/m²) in r²SCAN, 9% in PBEsol and 21% in RPBE. Other stackings weren't checked, nor any hcp metal but Co. Cells half as long again moved 14 faults' energies by 1.2 mJ/m² (0.5%) on average, and at most by 9 (2.5%). A metal's expansion is an estimate, corrected by the finer mesh's stress and a guessed stiffness, and can differ by 0.05 Å from its relaxed structure's.", "fault_energy_mJ_per_m2": {"r2SCAN": 346, "PBEsol": 326, "RPBE": 292, "LDA": 336}, "agreement": "The methods agree on the sign. They span 54, or 17% of their mean size.", "at_the_fault_r2SCAN": {"energy_for_each_cell_of_the_plane_meV": 191.5, "area_of_that_cell_ang2": 8.86, "on_the_coarser_mesh_mJ_per_m2": 346, "expansion_along_the_normal_ang": 0.1, "before_relaxing_mJ_per_m2": 357, "layers_by_cubic_or_hexagonal_stacking": "hhhhcchhhh", "nearest_inequivalent_atoms": [{"element": "Hf", "height_ang": -3.83, "stacking": "hexagonal", "neighbours_ang": "3 Hf at 3.137, 3 Hf at 3.144, 6 Hf at 3.199"}, {"element": "Hf", "height_ang": -1.28, "stacking": "cubic", "neighbours_ang": "3 Hf at 3.144, 3 Hf at 3.160, 6 Hf at 3.199"}]}, "perfect_crystal_r2SCAN": {"space_group": "P6_3/mmc (194)", "unstrained_cell_to_which_the_indices_refer": {"a_ang": 3.198, "b_ang": 3.198, "c_ang": 5.047, "alpha": 90.0, "beta": 90.0, "gamma": 120.0}, "bulk_modulus_at_fixed_shape_and_sites_GPa": 110, "atoms": [{"element": "Hf", "neighbours_ang": "6 Hf at 3.127, 6 Hf at 3.199"}]}, "structure_r2SCAN": {"space_group": "R-3m (166)", "cell_ang": [[3.199, 0.0, 0.0], [1.599, 2.77, 0.0], [-1.599, -0.923, 25.337]], "atoms_ang": ["Hf 0.000 0.000 -0.052", "Hf 3.199 1.847 2.475", "Hf 0.000 0.000 4.993", "Hf 3.199 1.847 7.529", "Hf 0.000 0.000 10.073", "Hf 1.599 0.923 12.638", "Hf 3.199 1.847 15.183", "Hf 1.599 0.923 17.718", "Hf 3.199 1.847 20.236", "Hf 1.599 0.923 22.764"]}, "run_times": ["r²SCAN relaxation of the perfect crystal, in the DFT code (2 atoms): 20 s on 8 vCPUs (AMD EPYC).", "r²SCAN relaxation of a fault, with single points of it and of the perfect crystal, in the DFT code (10 atoms): 717 s on 16 vCPUs (Intel Xeon).", "PBEsol search for the perfect crystal's volume, in the DFT code (2 atoms): 12 s on 8 vCPUs (Intel Xeon).", "PBEsol single points on r²SCAN's structures, in the DFT code (10 atoms): 237 s on 16 vCPUs (Intel Xeon).", "RPBE search for the perfect crystal's volume, in the DFT code (2 atoms): 15 s on 8 vCPUs (Intel Xeon).", "RPBE single points on r²SCAN's structures, in the DFT code (10 atoms): 148 s on 16 vCPUs (Intel Xeon 6975P-C).", "LDA search for the perfect crystal's volume, in the DFT code (2 atoms): 11 s on 8 vCPUs (Intel Xeon).", "LDA single points on r²SCAN's structures, in the DFT code (10 atoms): 171 s on 16 vCPUs (Intel Xeon)."]}